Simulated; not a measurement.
{"formula": "Sc4AuZn3", "space_group": "P4/mmm", "property": "relaxed structure and formation energy", "method": {"name": "r²SCAN", "program": "our DFT code", "known_error": "On alloys and other crystals with few anions or none in our tests, it missed measured formation enthalpies by 0.05 eV per atom and volumes by 1.5% on average. Its competing phases and elements may have used one too. Put on one zero, their energies agreed within 0.13 meV per atom in nine of ten, but about one magnetic run in fifty ended in another state."}, "notes": ["A learned potential took the relaxation's first steps, and DFT finished it. No distortion of lower symmetry was looked for, except any that an order of spins or orbitals brings, so the crystal may be unstable against one.", "The values with spin–orbit coupling rest on a further run, with no atom moved. All the others leave it out. In our tests on six compounds, our DFT code and VASP differed by 0.01 eV per atom on average in the coupling's effect on the formation energy.", "The hull is built from a list of measured and predicted phases of these elements, in the same method. Most of those were relaxed by a learned potential and then loosely by DFT, which in a few left the potential's cell as it was.", "In our tests the cohesive energies of 22 transition metals missed by 0.4 eV per atom on average, and a compound carries its elements' errors in proportion.", "The states at the Fermi level are averaged over about 0.1 eV.", "A label such as Zn1 counts that element's sites, in the structure's order.", "Our list of phases has no other structure of this formula, so none was compared."], "structure": {"cell": {"a": 4.728, "c": 6.671}, "sites": [["Sc", "4i", 0, 0.5, 0.2526], ["Au", "1a", 0, 0, 0], ["Zn", "1b", 0, 0, 0.5], ["Zn", "1c", 0.5, 0.5, 0], ["Zn", "1d", 0.5, 0.5, 0.5]], "relaxed_in": "r²SCAN", "before_relaxation": {"source": "a guess, made by putting other elements into another crystal's structure, and relaxing or resizing it with learned potentials", "space_group": "P4/mmm", "cell": {"a": 4.738, "c": 6.693}, "sites": [["Sc", "4i", 0, 0.5, 0.2518], ["Au", "1a", 0, 0, 0], ["Zn", "1b", 0, 0, 0.5], ["Zn", "1c", 0.5, 0.5, 0], ["Zn", "1d", 0.5, 0.5, 0.5]]}}, "values": {"formation_energy_eV_per_atom": -0.53, "energy_above_hull_meV_per_atom": 0, "cohesive_energy_eV_per_atom": 3.52, "band_gap_eV": 0.0, "states_at_fermi_level_per_eV_per_atom": 0.55, "unenhanced_sommerfeld_coefficient_mJ_per_K2_per_mol_of_atoms": 1.29, "density_g_per_cm3": 6.38, "volume_Å3_per_atom": 18.64, "magnetic_order": "none", "formation_energy_with_spin_orbit_eV_per_atom": -0.542, "band_gap_with_spin_orbit_eV": 0.0, "states_at_fermi_level_with_spin_orbit_per_eV_per_atom": 0.56, "dimensions_of_bonding": 3, "is_polar": false, "nearest_neighbours_Å": {"Sc–Zn": 2.88, "Sc–Au": 2.9}, "neighbours": {"Sc": "6 Zn (4 at 2.88 and 2 at 2.90 Å), 2 Au at 2.90 Å and 6 Sc (1 at 3.30, 4 at 3.34 and 1 at 3.37 Å)", "Au": "8 Sc at 2.90 Å and 6 Zn at 3.34 Å", "Zn1": "8 Sc at 2.88 Å, 2 Au at 3.34 Å and 4 Zn at 3.34 Å", "Zn2": "8 Sc at 2.90 Å, 2 Zn at 3.34 Å and 4 Au at 3.34 Å", "Zn3": "8 Sc at 2.88 Å and 6 Zn at 3.34 Å"}, "lowest_mixture_of_other_formulas": [{"formula": "Sc6AuZn5", "space_group": "Cmmm", "share_of_atoms": 0.75, "formation_energy_eV_per_atom": -0.489, "structure_is_from": "Alexandria"}, {"formula": "Sc2AuZn", "space_group": "P4/mmm", "share_of_atoms": 0.25, "formation_energy_eV_per_atom": -0.651, "structure_is_from": "OQMD"}], "energy_above_that_mixture_meV_per_atom": -1}, "notes_on_the_results": {"notes": ["The formation energy is relative to hcp Sc (ferromagnetic in r²SCAN, unlike the real metal; the moments lower it by about 40 meV per atom), fcc Au and hcp Zn.", "The relaxed crystal is itself among the listed phases, one built by analogy with a form of Pd₄AuZn₃.", "No lower state came from starting with parallel or opposed spins."]}, "run_times": {"relaxation_and_ground_state": ["The learned potential PET-MAD, first guess at the structure, which DFT may not use (8 atoms): 9 s on 4 vCPUs (Intel Xeon).", "Our DFT code, r²SCAN single point, 12 runs: from 10 s (8 atoms, 64 k-points, spin-polarised) to 30 s (16 atoms, 128 k-points, spin-polarised, light settings) on 4 vCPUs (AMD EPYC), summing to 3.3 min.", "Our DFT code, r²SCAN relaxation (8 atoms, 256 k-points, 5 steps): 17 s on 4 vCPUs (AMD EPYC).", "Our DFT code, r²SCAN single point with band energies (8 atoms, 294 k-points, bands at 157 k-points): 19 s on 4 vCPUs (AMD EPYC).", "Our DFT code, r²SCAN single point with density of states (8 atoms, 108 k-points, 864-point k-mesh for the density of states): 12 s on 4 vCPUs (AMD EPYC).", "Our DFT code, r²SCAN+SOC single point with density of states (8 atoms, 108 k-points, 864-point k-mesh for the density of states): 17 s on 16 vCPUs (AMD EPYC).", "Together these used 21 vCPU-minutes."]}}